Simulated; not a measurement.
{"formula": "Y2Pt2Zn", "space_group": "Immm", "property": "orbital make-up of the electronic states", "method": {"name": "r²SCAN, with Löwdin's projections of the states", "program": "our DFT code", "known_error": "In our tests on 61 crystals, our DFT code and VASP agreed within 0.05 eV on a centre and 1 point on a share nine times in ten, but another choice of orbitals often changes a share by 10 to 60% of itself, and typically moves a centre by 0.1 eV, or by 0.3 for an early metal's d and 0.7 for a metal's p."}, "notes": ["Our DFT code projects the states on free atoms' orbitals, made orthogonal by Löwdin's method, and our own script averages over energy, so counts and shares are approximate.", "A shell's centre is the mean energy of the middle 80% of its filled states, over all its element's atoms, and its marks are the means around their 10% and 90% points. Its count includes its share of the bonds, so a formally empty shell has one too.", "In our tests against measurement (in arXiv:1505.05245 and arXiv:2007.11150), r²SCAN put the d states of Zn and Cd 1.6 to 3.2 eV too high.", "Energies are from the Fermi level, and states are counted down to −12 eV, or −17 for Y 4d and Zn 3d. A shell may have gaps between its marks, so its centre is a mean and needn't be a level. Weight in a distant band can pull a mark far out, and the centre too.", "Densities of states are of both spins, and are converged to about 5%, except beside narrow peaks and in dips. Those at the Fermi level are averaged over about 0.1 eV, so beside a steep edge they take in its tail.", "The rest of the states lies in shells that aren't named, such as most elements' outer s, or in no orbital, as between the atoms. Most metals' empty p shells aren't projected on, so their neighbours' counts and shares take in part of that weight.", "The d shell of Y is wide enough to take in part of the neighbours' states, so its weight in the filled states and at the Fermi level can be too high.", "These states are calculated without spin–orbit coupling, which would split Pt 5d."], "structure": {"cell": {"a": 4.349, "b": 5.686, "c": 8.299}, "sites": [["Y", "4i", 0, 0, 0.3014], ["Pt", "4g", 0, 0.2606, 0], ["Zn", "2b", 0, 0.5, 0.5]], "relaxed_in": "r²SCAN", "starting_structure": "a calculated one from the Alexandria database"}, "values": {"filled_shells": {"Y 4d": {"electrons_per_atom": 2.1, "centre_eV": -2.76, "lower_mark_eV": -5.5, "upper_mark_eV": -0.3}, "Pt 5d": {"electrons_per_atom": 9.0, "centre_eV": -3.8, "lower_mark_eV": -5.1, "upper_mark_eV": -2.4}, "Zn 3d": {"electrons_per_atom": 10.0, "centre_eV": -7.45, "lower_mark_eV": -7.6, "upper_mark_eV": -7.0}}, "states_at_the_fermi_level_per_eV_per_atom": 0.56, "mean_states_per_eV_per_atom_in_ranges_from_the_fermi_level": {"−1.5 to 0 eV": 0.43, "−0.3 to 0 eV": 0.55, "0 to 0.3 eV": 0.71, "0 to 1.5 eV": 0.74}, "shares_at_the_fermi_level_percent": {"Y 4d": 57, "Pt 5d": 10, "the rest": 32}, "states_at_the_fermi_level_per_eV_per_atom_of_its_element": {"Y 4d": 0.8, "Pt 5d": 0.14, "Zn 3d": 0.009}}, "ground_state": {"method": "r²SCAN", "program": "our DFT code", "energy_above_hull_meV_per_atom": 49, "magnetic_order": "none"}, "notes_on_the_results": {"notes": ["Within 1.5 eV of the Fermi level the density of states, per eV and atom and averaged over about 0.1 eV, is highest (0.97) at +1.45 eV. Within 1.5 eV of the Fermi level it is lowest (0.32) at −1.45 eV."]}, "run_times": {"this_property": ["Our DFT code, r²SCAN single point with density of states (5 atoms, 10×10×10 k-mesh, 19×19×19 k-mesh for the density of states): 23 s on 16 vCPUs (AMD EPYC)."]}}